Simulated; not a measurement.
{"defect": "interstitial O", "place": "5.3 Å into the amorphous La₂O₃ from interface 1, amorphous La₂O₃ under amorphous SiO₂", "stack": "amorphous La₂O₃ on amorphous SiO₂", "series": ["interstitial O in a stack of amorphous La₂O₃ on amorphous SiO₂, by its depth at interface 1, amorphous La₂O₃ under amorphous SiO₂"], "model": "The clean cell has 195 atoms and is 11.0 × 11.0 Å in the plane. It repeats 13 Å of amorphous La₂O₃ and 13 Å of amorphous SiO₂, with no vacuum. The periodic stack has 13 Å of amorphous La₂O₃ and 13 Å of amorphous SiO₂, with two abrupt interfaces and no hydrogen. Both glasses were melted and quenched together, with walls to keep their cations from mixing, on the learned potential NEP89, and then annealed on the learned potential PET-MAD, while a restraint kept the layers from polarising along the normal. This one was chosen from 8 that r²SCAN relaxed, by their energies, gaps, built-in fields and odd coordinations. r²SCAN aged it by keeping whichever of 280 local disturbances lowered it, and relaxed its atoms and its period at a fixed area. It is one model of many possible local structures.", "method": "Plane-wave PAW DFT in our DFT code, with waves that fade out about a cutoff of 510 eV and end at 561, the one k-point (¼, ¼, ¼) and 0.01 eV of Gaussian smearing. The meta-GGA r²SCAN and the screened hybrid HSE06 each relaxed all the atoms, at a fixed lattice. The learned potential PET-MAD, which knows no charge, relaxed 74 starts near this site and proposed 28 forms. Rough neutral single points, and then the relaxed states' orbitals, suggested which charges could be stable with the Fermi level between about -0.3 and 5.0 eV on HSE06's scale below. No charge past ±4 was tried, nor past ±2 in a cell that differs from the clean one only by an O atom or an added H. r²SCAN relaxed the likeliest forms, and some that were built by rule, with the charge +2, +1, 0, −1 or −2. In each charge that it held, it also relaxed any new form among the lowest two that another learned potential found from those forms and 32 or more distortions. That search had two rounds, whose starts and forms are counted together, repeats included. The second had more and other distortions, and handed up to twice as many forms to r²SCAN. HSE06 relaxed the lowest of them and further starts, with the charge +2, +1, 0, −1 or −2. Each charge's lowest state was then solved again, in every functional, with a free spin and a search for lower electronic states. A charge counts only if it stays at the defect. Its periodic images are removed by this study's own solution of Komsa and Pasquarello's model, with a Gaussian charge and a fitted dipole between layers of calculated permittivity, lined up at the far atoms. As a check, HSE06 relaxed each state again in a cell of twice the area, without that search. A layer's band edges are calculated apart, in the same functional on a k-mesh, and lined up by the potential at its inner atoms. They are the bulk material's, and lack a thin layer's confinement, though a monolayer's are those of the lone sheet. A crystal's have r²SCAN's shift from spin–orbit coupling, which nothing else has, and a glass's lie in the tails of its bands. No energy has vibrations or temperature.", "known_errors": "Against 10 measured levels of dangling bonds at Si and SiC under SiO₂, HSE06 was 0.58 eV off on average (28% of the gap). That failed our check, as it did no better between like cases than predicting no change. On Si its +1/0 levels were on average 0.31 eV too low (28%), and its 0/−1 levels 0.13 eV too high (12%). On SiC those of a C adatom over a second-layer C, which may not be the measured centre, were 2.01 eV too high (62%). Against 46 measured levels of main-group defects in bulk crystals, placed in the middle of such stacks' channels, HSE06 gave a value for 43, and was 0.13 eV off on average (7% of the gap). That missed our marks, but beat predicting no change between like cases. Against 24 measured levels of transition metals placed likewise, HSE06 was 0.18 eV off on average (13% of the gap). That passed our check. Against 9 measured levels in insulators, which are less surely assigned, HSE06 gave a value for 7, and was 0.54 eV off on average (8% of the insulator's calculated gap), mostly too low. That missed our marks, but beat predicting no change between like cases. Against 36 measured valence offsets at insulators, HSE06 was 0.73 eV off on average (36% of their size), mostly too low. That missed our marks, but beat predicting no change between like cases. HSE06's isotropic hyperfine couplings were a median of 22% from 9 measured ones. That missed our marks, but beat predicting no change between like cases. A 4×4 k-mesh moved r²SCAN's formation energies of seven defects by up to 0.03 eV (about 1%) in a stack on Si that is 12 Å wide, and a Si vacancy's by 0.18 eV (about 5%) in one of 11 Å. The search for forms had one round unless the method says two, and it can miss a lower one, above all in a glass. After one round, a harder search put some charge over 0.1 eV lower in r²SCAN in 18 of 70 random defects, by 0.55 eV on average (19% of those formation energies) and up to 1.3. After two, a third round did so in 8 of 50 others, by 0.47 eV on average (23% of those formation energies) and up to 1.0. A state with fewer than two unpaired electrons had our DFT code's light search for lower electronic states, and its standard one lowered none of 180 such states. In 139 defects, VASP's r²SCAN levels on the same structures differed by 0.02 eV on average (0.8% of the first layer's HSE06 gap).", "notes": ["In HSE06 these atoms have left their sites in the clean stack, by up to 1.6 Å: in charge −1 and −2, O134. The energies and levels of such a charge include that rearrangement.", "In HSE06's charge −2 the added atom has displaced one of the stack's own, which leaves O134 as the interstitial. ", "In the cell of twice the area, the stack rearranged far from the defect in charge +2, 0 and −2, so that gives no check."], "conventions": "Edges, levels and orbitals count from each functional's own valence edge of amorphous La₂O₃, where that layer comes nearest to the defect. A formation energy has the Fermi level there, and exchanges atoms with O₂ molecules. Atoms keep their numbers in the clean stack. The near atoms' places count from the defect's centre, with z across the layers. Each is at its periodic image nearest that, so a bond may cross the cell's edge. An IAO charge is an atom's charge in our DFT code's intrinsic atomic orbitals. A distortion includes any shift of whole layers against each other, which so small a cell can exaggerate.", "band_edges_eV": {"HSE06": {"amorphous La₂O₃": {"valence": 0.0, "conduction": 4.72}, "amorphous SiO₂": {"valence": -2.15, "conduction": 5.33}}, "HISS": {"amorphous La₂O₃": {"valence": 0.0, "conduction": 5.35}, "amorphous SiO₂": {"valence": -2.43, "conduction": 6.12}}, "TASK": {"amorphous La₂O₃": {"valence": 0.0, "conduction": 4.85}, "amorphous SiO₂": {"valence": -2.2, "conduction": 6.29}}, "r²SCAN": {"amorphous La₂O₃": {"valence": 0.0, "conduction": 3.73}, "amorphous SiO₂": {"valence": -1.93, "conduction": 4.44}}}, "lowest held charges as the Fermi level rises through the gap of amorphous La₂O₃": {"HSE06": ["+2 (with carriers in a trap beside the site)", "0", "−2"], "HISS": ["+2 (with carriers in a trap beside the site)", "0", "−2"], "TASK": ["+2 (with carriers in a trap beside the site)", "−2"], "r²SCAN": ["+2 (with carriers in a trap beside the site)", "0", "−2"]}, "U = E(q+1) + E(q−1) − 2E(q), in eV, by q": {"−1": {"HSE06": -1.05, "HISS": -1.14, "TASK": -0.77, "r²SCAN": -0.77}}, "to_add_to_HSE06's_formation_energies_eV": {"with O from amorphous La₂O₃ that is in equilibrium with the element La": 5.65}, "agreement_of_the_functionals": {"formation_energies_of_one_sign": "5 of 5"}, "run_times": ["r²SCAN relaxation in our DFT code, 24 runs (195 to 196 atoms): 94 to 792 s each on 16 vCPUs (AMD EPYC, Intel Xeon).", "search of the defect's forms with the learned potential PET-MAD, 2 runs (196 atoms): 293 to 336 s each on 16 vCPUs (AMD EPYC).", "r²SCAN single point with a search for lower states in our DFT code (195 atoms): 114 s on 16 vCPUs (AMD EPYC).", "r²SCAN rough single points on the proposed forms in our DFT code, 5 runs (196 atoms): 94 to 140 s each on 16 vCPUs (AMD EPYC, AMD EPYC 9755, Intel Xeon).", "relaxations with a learned potential, and not DFT, 10 runs (196 atoms): 4 to 20 s each on one shared H100.", "r²SCAN relaxation in our DFT code, 12 runs (195 to 196 atoms): 13 to 29 s each on one H100.", "r²SCAN single point with a search for lower states in our DFT code, 6 runs (196 atoms): 11 to 13 s each on one H100.", "HSE06 relaxation in our DFT code (195 atoms): 438 s on 16 vCPUs (AMD EPYC).", "HSE06 single point with a search for lower states in our DFT code (195 atoms): 28 s on one H200.", "HSE06 relaxation in our DFT code, 16 runs (196 to 391 atoms): 18 to 114 s each on one H100.", "HSE06 single point with a search for lower states in our DFT code, 7 runs (196 atoms): 31 to 35 s each on one H100.", "HISS single point with a search for lower states in our DFT code, 5 runs (196 atoms): 43 to 52 s each on one H100.", "HISS single point with a search for lower states in our DFT code (195 atoms): 43 s on one H200.", "TASK single point with a search for lower states in our DFT code, 5 runs (196 atoms): 11 to 13 s each on one H100.", "TASK single point with a search for lower states in our DFT code (195 atoms): 116 s on 16 vCPUs (AMD EPYC)."]}